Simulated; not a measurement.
{"formula": "Cs2FeCl5", "space_group": "P2_1/c", "property": "orbital make-up of the electronic states", "method": {"name": "r²SCAN+U+rVV10 (U = 2.5 eV on Fe), with Löwdin's projections of the states", "program": "our DFT code", "known_error": "In our tests on eleven compounds of Cr to Ni, VASP's U, which acts on other orbitals than our DFT code's, gave the d states 1 to 9 points more of the valence edge, in one made the lowest empty state another band's, and moved the d states' centre up by up to 0.4 eV and the anion's p down by up to 0.6 in the five where those were compared, while another choice of orbitals often changes a share by 10 to 60% of itself."}, "notes": ["Our DFT code projects the states on free atoms' orbitals, made orthogonal by Löwdin's method, and our own script averages over energy, so counts and shares are approximate.", "A shell's centre is the mean energy of the middle 80% of its filled states, over all its element's atoms, and its marks are the means around their 10% and 90% points. Its count includes its share of the bonds, so a formally empty shell has one too.", "Energies are from the valence-band top, and states are counted down to −12 eV, or −17 for Cs 5p and Cl 3p. A shell may have gaps between its marks, so its centre is a mean and needn't be a level. Weight in a distant band can pull a mark far out, and the centre too.", "The U lowers the filled states of the shell that it acts on and raises the empty ones, so these figures depend on its size.", "The shares of the highest filled and the lowest empty state are means over any states that are degenerate with them. Those within 0.3 eV can differ, since a flatter band nearby can outweigh that state.", "The rest of the states lies in shells that aren't named, such as most elements' outer s, or in no orbital, as between the atoms. Most metals' empty p shells aren't projected on, so their neighbours' counts and shares take in part of that weight.", "The empty d shell of Cs isn't projected on, so the other atoms' shares take in part of that weight.", "These states are calculated without spin–orbit coupling, which would split Cs 5p.", "The remaining notes are on the crystal's structure and ground state.", "In our tests on five chlorides and bromides, the gap in r²SCAN with a U was up to 1.5 eV too narrow.", "r²SCAN+U+rVV10 can choose the wrong magnetic order, or give one to a crystal that really has none."], "caution": "The crystal's structure or ground state is in some doubt; see the notes after the results.", "values": {"filled_shells": {"Cs 5p": {"electrons_per_atom": 6.0, "centre_eV": -6.39, "lower_mark_eV": -6.7, "upper_mark_eV": -6.0}, "Fe 3d": {"electrons_per_atom": 5.8, "centre_eV": -6.11, "lower_mark_eV": -6.9, "upper_mark_eV": -2.3}, "Cl 3p": {"electrons_per_atom": 5.6, "centre_eV": -1.92, "lower_mark_eV": -3.7, "upper_mark_eV": -0.2}}, "shares_within_0.3_eV_of_the_valence_band_top_percent": {"Cl 3p": 96, "the rest": 4}, "shares_within_0.3_eV_of_the_conduction_band_bottom_percent": {"Fe 3d": 79, "Cl 3p": 19, "the rest": 3}, "shares_of_the_highest_filled_state_percent": {"Cl 3p": 96, "the rest": 4}, "shares_of_the_lowest_empty_state_percent": {"Fe 3d": 86, "Cl 3p": 12, "the rest": 2}}, "structure": {"cell": {"a": 13.038, "b": 8.752, "c": 9.654, "beta": 102.62}, "sites": [["Cs", "4e", 0.0127, -0.0119, 0.2576], ["Cs", "4e", 0.3455, 0.1696, 0.0849], ["Fe", "4e", 0.3134, 0.6665, 0.0746], ["Cl", "4e", 0.0935, 0.2494, 1.026], ["Cl", "4e", 0.1774, 0.8205, 0.0298], ["Cl", "4e", 0.3111, -0.0174, 0.3889], ["Cl", "4e", 0.3043, -0.0227, 0.7591], ["Cl", "4e", 0.4616, 0.7, 0.6216]], "relaxed_in": "r²SCAN+U+rVV10 (U = 2.5 eV on Fe)", "starting_structure": "a calculated one from the Alexandria database"}, "ground_state": {"method": "r²SCAN+U+rVV10", "program": "our DFT code", "energy_above_hull_meV_per_atom": 65, "magnetic_order": "antiferromagnetic"}, "notes_on_the_results": {"notes": ["The highest energy at which Cs 5p holds most of the states is −5.97 eV, and the next band begins 1.35 eV above that.", "The remaining notes are on the crystal's structure and ground state.", "The crystal's relaxation moved far from the starting structure."]}, "run_times": {"this_property": ["Our DFT code, r²SCAN+U+rVV10 single point with density of states (32 atoms, 3×3×3 k-mesh, 210-point k-mesh for the density of states, spin-polarised): 12 min on 16 vCPUs (Intel Xeon)."]}}